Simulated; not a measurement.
{"subject": "Diffusion of Ag in place of Si, with one Si vacancy, along the (011) twin boundary of TiSi2 (C54)", "series": ["Vacancies, alone or with a guest, diffusing along the (011) twin boundary of TiSi2 (C54), in which the moving element changes", "Diffusion of Ag in place of Si, with one Si vacancy, along grain boundaries of TiSi2 (C54), in which the boundary changes"], "method": "Plane-wave PAW r²SCAN, at a cutoff of 420 eV, with no spin–orbit coupling, zero-point energy, tunnelling or entropy. The periodic cell has 192 sites and one defect, 11.2 Å from its images. Its size is fixed, as are the atoms at its second boundary, 12.0 Å away. The perfect crystal's cell has 96 sites, and meshes that are about as dense. A learned potential proposed the defect's forms and the hops between them, some of several atoms at once, within about 4.5 Å of the boundary. An optimiser of ours then relaxed on r²SCAN's forces the forms that might be lowest, and the forms and saddles of the lowest routes, aiming at 0.03 eV/Å, on 4 k-points and with a Gaussian smearing of 0.25 eV. Those runs had no spin. It passed by those of the host's hops that the potential, corrected by the case's DFT results, put about 0.3 eV or more under their route's top. For some lesser hop it found only a path that stays under the route's top, and no saddle. Hops in which atoms pass from site to site in a ring round the cell, or that take an antisite about half its width from the rest of the defect, were left out. Each relaxed hop was traced from end to end, in steps that move no atom by more than about 1 Å, so a short one may have no points but its ends and its top. No frequencies were calculated. Each energy is a single point on 22 k-points, with a search for lower electronic states, extrapolated from a smearing of 0.15 eV. There the program solves a few k-points and interpolates to the rest, and the search's trials take a coarser mesh. The other methods are such single points on r²SCAN's deciding structures, on 22 k-points, scaled to their own volume of TiSi2: PBEsol (330 eV, lengths × 0.996) and RPBE (330 eV, lengths × 1.0114). Lengths, charges and moments are r²SCAN's. A route is a chain of hops that carries Ag on without end, at least partly along the named direction, and its migration barrier is its highest point over that defect's lowest form. A guest and its vacancy or extra atom travel together, within about half the cell's width, so routes on which they part are left out. Of the host's atoms only Si was sent from site to site, so forms and routes with antisites weren't sought, though any that turned up count. They could raise or lower the barrier. Each migration barrier counts from the lowest state in its own cell, so where the boundary binds the mover it can have a higher one than the crystal and still carry more.", "known_errors": "In random cases without a gap, a second search, twice as hard and on another potential, changed the easiest direction's value by 0.03 eV on average (2% of the mean value), and by over 0.1 eV in 4 of 32, and the other direction's by 0.02 eV on average (1% of the mean value), and by over 0.1 eV in 3 of 32. In tests, mostly of metals' grain boundaries, a new search in a cell of about twice the area changed the easiest direction's value by 0.15 eV on average (8% of the mean value), and by over 0.1 eV in 7 of 12, and the other direction's by 0.13 eV on average (6% of the mean value), and by over 0.1 eV in 3 of 11. One ordered boundary or interface at 0 K isn't a real one, which is more disordered and has many routes. ", "lab_check": "Too few measurements could be compared to pass or fail our migration barriers in conducting compounds. The mean error of r²SCAN was 1.56 eV for 3 loosely measured activation energies of guests in films of TiN (205% of their size, with all of ours too high). Such measurements disagree widely, and a film may have open gaps between its grains.", "clean_boundary": {"method": "r²SCAN", "crystal": "C54", "disorientation_deg": 88.03, "energy_J_m2": 0.273, "excess_volume_A": 0.12, "work_of_separation_J_m2": 3.71, "roomiest_hole_radius_A": 2.19, "roomiest_hole_radius_in_the_bulk_A": 1.74, "repeat_in_coincidence_cells": 1, "found_by": "A search of 1,394 trials on interatomic potentials, ranked by the learned PET-MAD, varied the grains' slide, the boundary's number of atoms and its repeat, at the crystal's composition. r²SCAN relaxed the lowest candidates, and this is the lowest of those that ended soundly, or the simplest that ties with it."}, "in_the_perfect_crystal": [{"defect": "Ag in place of Si, with one Si vacancy", "searched": {"PET-MAD": {"starts": 48, "forms": 21, "paths": 65}, "r²SCAN": {"forms": 6, "paths": 5, "further_tops_looked_at": 1}}, "forms": [{"form": "A", "Ag": {"neighbours_A": {"Ti": [2.63, 2.7, 2.77, 2.83, 2.89], "Si": [2.65, 2.68, 2.79, 2.91, 2.92, 3.04, 3.24]}, "next_atom_beyond_those_A": 3.43, "Voronoi_volume_A3": 16.8, "from_the_nearest_Si_site_A": 0.28, "Bader_charge_e": -0.48}, "emptiest_Si_site_before_it_was_emptied": {"neighbours_A": {"Si": [2.52, 2.52, 2.67, 2.79, 2.79, 3.19, 3.19, 3.19, 3.19], "Ti": [2.55, 2.55, 2.74, 2.74, 2.78]}, "next_atom_beyond_those_A": 4.18, "Voronoi_volume_A3": 13.9}, "nearest_atom_to_that_site_now_A": 2.24, "Ag_to_that_A": 2.24, "over_the_lowest_form_eV": {"r²SCAN": 0.0}}, {"form": "B", "Ag": {"neighbours_A": {"Ti": [2.57, 2.57], "Si": [2.58, 2.58, 2.59, 2.59]}, "next_atom_beyond_those_A": 3.13, "Voronoi_volume_A3": 17.3, "from_the_nearest_Si_site_A": 1.32, "Bader_charge_e": -0.63}, "emptiest_Si_site_before_it_was_emptied": {"neighbours_A": {"Si": [2.52, 2.52, 2.67, 2.79, 2.79, 3.19, 3.19, 3.19, 3.19], "Ti": [2.55, 2.55, 2.74, 2.74, 2.78]}, "next_atom_beyond_those_A": 4.18, "Voronoi_volume_A3": 13.9}, "nearest_atom_to_that_site_now_A": 1.35, "Ag_to_that_A": 1.35, "over_the_lowest_form_eV": {"r²SCAN": 0.01}}, {"form": "C", "Ag": {"neighbours_A": {"Si": [2.55, 2.66, 2.74, 2.82, 3.11, 3.18, 3.18, 3.22], "Ti": [2.65, 2.66, 2.76, 2.81, 2.89]}, "next_atom_beyond_those_A": 4.07, "Voronoi_volume_A3": 16.1, "from_the_nearest_Si_site_A": 0.14, "Bader_charge_e": -0.65}, "emptiest_Si_site_before_it_was_emptied": {"neighbours_A": {"Si": [2.52, 2.52, 2.67, 2.79, 2.79, 3.19, 3.19, 3.19, 3.19], "Ti": [2.55, 2.55, 2.74, 2.74, 2.78]}, "next_atom_beyond_those_A": 4.18, "Voronoi_volume_A3": 13.9}, "nearest_atom_to_that_site_now_A": 2.52, "Ag_to_that_A": 2.67, "over_the_lowest_form_eV": {"r²SCAN": 0.51}}, {"form": "D", "Ag": {"neighbours_A": {"Si": [2.58, 2.59, 2.71, 2.74, 2.77, 3.13, 3.17, 3.18, 3.19], "Ti": [2.66, 2.67, 2.78, 2.78, 2.86]}, "next_atom_beyond_those_A": 4.18, "Voronoi_volume_A3": 14.6, "from_the_nearest_Si_site_A": 0.02, "Bader_charge_e": -0.57}, "emptiest_Si_site_before_it_was_emptied": {"neighbours_A": {"Si": [2.52, 2.52, 2.67, 2.79, 2.79, 3.19, 3.19, 3.19, 3.19], "Ti": [2.55, 2.55, 2.74, 2.74, 2.78]}, "next_atom_beyond_those_A": 4.18, "Voronoi_volume_A3": 13.9}, "nearest_atom_to_that_site_now_A": 2.52, "Ag_to_that_A": 4.75, "over_the_lowest_form_eV": {"r²SCAN": 0.59}}, {"form": "E", "Ag": {"neighbours_A": {"Si": [2.59, 2.59, 2.67, 2.79, 2.8, 3.14, 3.15, 3.19, 3.19], "Ti": [2.66, 2.66, 2.77, 2.78, 2.83]}, "next_atom_beyond_those_A": 4.17, "Voronoi_volume_A3": 14.6, "from_the_nearest_Si_site_A": 0.02, "Bader_charge_e": -0.57}, "emptiest_Si_site_before_it_was_emptied": {"neighbours_A": {"Si": [2.52, 2.52, 2.67, 2.79, 2.79, 3.19, 3.19, 3.19, 3.19], "Ti": [2.55, 2.55, 2.74, 2.74, 2.78]}, "next_atom_beyond_those_A": 4.18, "Voronoi_volume_A3": 13.9}, "nearest_atom_to_that_site_now_A": 2.54, "Ag_to_that_A": 4.78, "over_the_lowest_form_eV": {"r²SCAN": 0.61}}], "main_hops": [{"hop": 1, "between_forms": ["B", "D"], "atoms_that_move_A": [["Si", 2.65], ["Ag", 1.34]], "Ag_at_the_top": {"neighbours_A": {"Si": [2.55, 2.56, 2.83, 2.89, 2.97, 2.99, 3.06, 3.3, 3.31], "Ti": [2.69, 2.71, 2.72, 2.73, 2.99]}, "next_atom_beyond_those_A": 4.02, "Voronoi_volume_A3": 15.3, "Bader_charge_e": -0.54}, "top_over_its_two_ends_eV": {"r²SCAN": [0.8, 0.23]}, "top_over_the_lowest_form_eV": {"r²SCAN": 0.81}}, {"hop": 2, "between_forms": ["one that isn't listed", "D"], "atoms_that_move_A": [["Si", 2.64]], "Si_at_the_top": {"neighbours_A": {"Si": [2.31, 2.4], "Ti": [2.5, 2.52, 2.53, 2.71]}, "next_atom_beyond_those_A": 3.15, "Voronoi_volume_A3": 16.7, "Bader_charge_e": -0.77}, "top_over_the_lowest_form_eV": {"r²SCAN": 0.93}}, {"hop": 3, "between_forms": ["E", "one that isn't listed"], "atoms_that_move_A": [["Si", 2.63]], "Si_at_the_top": {"neighbours_A": {"Ti": [2.45, 2.45], "Si": [2.56, 2.56, 2.59, 2.59]}, "next_atom_beyond_those_A": 3.1, "Voronoi_volume_A3": 16.8, "Bader_charge_e": -0.61}, "top_over_the_lowest_form_eV": {"r²SCAN": 0.96}}, {"hop": 4, "between_forms": ["E", "C"], "atoms_that_move_A": [["Si", 2.69]], "Si_at_the_top": {"neighbours_A": {"Si": [2.31, 2.43], "Ti": [2.51, 2.54, 2.57, 2.69]}, "next_atom_beyond_those_A": 3.23, "Voronoi_volume_A3": 16.9, "Bader_charge_e": -0.8}, "top_over_its_two_ends_eV": {"r²SCAN": [0.41, 0.51]}, "top_over_the_lowest_form_eV": {"r²SCAN": 1.02}}], "lowest_route_in_any_direction": {"hops_in_a_repeat": 18, "repeat_A": 4.78, "highest_hop": 4, "migration_barrier_eV": {"r²SCAN": 1.02, "PBEsol": 1.08, "RPBE": 0.99}}}], "at_the_boundary": [{"defect": "Ag in place of Si, with one Si vacancy", "searched": {"PET-MAD": {"starts": 102, "forms": 100, "paths": 339}, "r²SCAN": {"forms": 26, "paths": 21, "further_tops_looked_at": 21}}, "forms": [{"form": "A", "Ag": {"height_A": 0.6, "neighbours_A": {"Ti": [2.67, 2.7, 2.72, 2.85, 3.12], "Si": [2.69, 2.87, 2.93, 3.1]}, "next_atom_beyond_those_A": 3.36, "Voronoi_volume_A3": 19.0, "from_the_nearest_Si_site_A": 0.57, "Bader_charge_e": -0.41}, "emptiest_Si_site_before_it_was_emptied": {"height_A": 1.15, "neighbours_A": {"Si": [2.31, 2.47, 2.7, 2.71], "Ti": [2.48, 2.59, 2.66, 2.79, 2.84]}, "next_atom_beyond_those_A": 3.07, "Voronoi_volume_A3": 14.1}, "nearest_atom_to_that_site_now_A": 1.76, "Ag_to_that_A": 1.76, "over_the_lowest_form_eV": {"r²SCAN": 0.0}}, {"form": "B", "Ag": {"height_A": 1.22, "neighbours_A": {"Si": [2.46, 2.65, 2.8, 2.88, 3.02], "Ti": [2.6, 2.73, 2.92, 2.92, 2.94]}, "next_atom_beyond_those_A": 3.65, "Voronoi_volume_A3": 17.7, "from_the_nearest_Si_site_A": 0.46, "Bader_charge_e": -0.5}, "emptiest_Si_site_before_it_was_emptied": {"height_A": 1.99, "neighbours_A": {"Si": [2.47, 2.57, 2.7, 2.71, 2.72, 3.2, 3.2, 3.25], "Ti": [2.57, 2.58, 2.75, 2.76, 2.77]}, "next_atom_beyond_those_A": 3.91, "Voronoi_volume_A3": 14.1}, "nearest_atom_to_that_site_now_A": 2.02, "Ag_to_that_A": 2.02, "over_the_lowest_form_eV": {"r²SCAN": 0.09}}, {"form": "C", "Ag": {"height_A": 1.1, "neighbours_A": {"Si": [2.38, 2.62, 2.67, 2.74, 3.09, 3.17], "Ti": [2.64, 2.71, 2.75, 2.76, 2.89]}, "next_atom_beyond_those_A": 3.81, "Voronoi_volume_A3": 15.6, "from_the_nearest_Si_site_A": 0.11, "Bader_charge_e": -0.69}, "emptiest_Si_site_before_it_was_emptied": {"height_A": 1.15, "neighbours_A": {"Si": [2.31, 2.47, 2.7, 2.71], "Ti": [2.48, 2.59, 2.66, 2.79, 2.84]}, "next_atom_beyond_those_A": 3.07, "Voronoi_volume_A3": 14.1}, "nearest_atom_to_that_site_now_A": 2.24, "Ag_to_that_A": 3.12, "over_the_lowest_form_eV": {"r²SCAN": 0.56}}, {"form": "D", "Ag": {"height_A": 1.12, "neighbours_A": {"Si": [2.39, 2.56, 2.66, 2.7, 3.06, 3.2], "Ti": [2.62, 2.74, 2.79, 2.81, 2.85]}, "next_atom_beyond_those_A": 3.89, "Voronoi_volume_A3": 15.5, "from_the_nearest_Si_site_A": 0.04, "Bader_charge_e": -0.71}, "emptiest_Si_site_before_it_was_emptied": {"height_A": 1.15, "neighbours_A": {"Si": [2.31, 2.47, 2.7, 2.71], "Ti": [2.48, 2.59, 2.66, 2.79, 2.84]}, "next_atom_beyond_those_A": 3.07, "Voronoi_volume_A3": 14.1}, "nearest_atom_to_that_site_now_A": 2.23, "Ag_to_that_A": 3.18, "over_the_lowest_form_eV": {"r²SCAN": 0.58}}, {"form": "E", "Ag": {"height_A": 1.1, "neighbours_A": {"Si": [2.38, 2.59, 2.67, 2.71, 3.07, 3.15, 3.17], "Ti": [2.63, 2.72, 2.79, 2.8, 2.85]}, "next_atom_beyond_those_A": 3.9, "Voronoi_volume_A3": 15.1, "from_the_nearest_Si_site_A": 0.07, "Bader_charge_e": -0.67}, "emptiest_Si_site_before_it_was_emptied": {"height_A": 1.15, "neighbours_A": {"Si": [2.31, 2.47, 2.7, 2.71], "Ti": [2.48, 2.59, 2.66, 2.79, 2.84]}, "next_atom_beyond_those_A": 3.07, "Voronoi_volume_A3": 14.1}, "nearest_atom_to_that_site_now_A": 2.22, "Ag_to_that_A": 3.88, "over_the_lowest_form_eV": {"r²SCAN": 0.63}}, {"form": "F", "Ag": {"height_A": 1.96, "neighbours_A": {"Si": [2.53, 2.63, 2.65, 2.67, 2.71, 3.12, 3.24, 3.24], "Ti": [2.71, 2.71, 2.8, 2.82, 2.85]}, "next_atom_beyond_those_A": 3.86, "Voronoi_volume_A3": 14.9, "from_the_nearest_Si_site_A": 0.06, "Bader_charge_e": -0.62}, "emptiest_Si_site_before_it_was_emptied": {"height_A": 1.15, "neighbours_A": {"Si": [2.31, 2.47, 2.7, 2.71], "Ti": [2.48, 2.59, 2.66, 2.79, 2.84]}, "next_atom_beyond_those_A": 3.07, "Voronoi_volume_A3": 14.1}, "nearest_atom_to_that_site_now_A": 2.24, "Ag_to_that_A": 4.06, "over_the_lowest_form_eV": {"r²SCAN": 0.65}}, {"form": "G", "Ag": {"height_A": 0.08, "neighbours_A": {"Si": [2.46, 2.57, 2.66, 2.72, 2.79], "Ti": [2.59, 2.64]}, "next_atom_beyond_those_A": 3.14, "Voronoi_volume_A3": 16.6, "from_the_nearest_Si_site_A": 1.37, "Bader_charge_e": -0.56}, "emptiest_Si_site_before_it_was_emptied": {"height_A": 1.15, "neighbours_A": {"Si": [2.31, 2.47, 2.7, 2.71], "Ti": [2.48, 2.59, 2.66, 2.79, 2.84]}, "next_atom_beyond_those_A": 3.07, "Voronoi_volume_A3": 14.1}, "nearest_atom_to_that_site_now_A": 1.82, "Ag_to_that_A": 4.2, "host_atoms_well_off_their_sites": 1, "over_the_lowest_form_eV": {"r²SCAN": 0.95}}, {"form": "H", "Ag": {"height_A": 1.93, "neighbours_A": {"Si": [2.54, 2.63, 2.66, 2.67, 2.73, 3.13, 3.23, 3.27], "Ti": [2.71, 2.73, 2.81, 2.82, 2.84]}, "next_atom_beyond_those_A": 3.81, "Voronoi_volume_A3": 15.1, "from_the_nearest_Si_site_A": 0.09, "Bader_charge_e": -0.64}, "emptiest_Si_site_before_it_was_emptied": {"height_A": 1.99, "neighbours_A": {"Si": [2.47, 2.57, 2.7, 2.71, 2.72, 3.2, 3.2, 3.25], "Ti": [2.57, 2.58, 2.75, 2.76, 2.77]}, "next_atom_beyond_those_A": 3.91, "Voronoi_volume_A3": 14.1}, "nearest_atom_to_that_site_now_A": 2.41, "Ag_to_that_A": 3.92, "over_the_lowest_form_eV": {"r²SCAN": 1.04}}], "main_hops": [{"hop": 1, "between_forms": ["E", "G"], "atoms_that_move_A": [["Si", 1.73], ["Ag", 1.34]], "Ag_at_the_top": {"height_A": 1.06, "neighbours_A": {"Si": [2.37, 2.5, 2.67, 2.81], "Ti": [2.66, 2.77, 2.8, 2.86, 2.88]}, "next_atom_beyond_those_A": 3.07, "Voronoi_volume_A3": 15.5, "Bader_charge_e": -0.6}, "top_over_its_two_ends_eV": {"r²SCAN": [0.57, 0.26]}, "top_over_the_lowest_form_eV": {"r²SCAN": 1.21}}, {"hop": 2, "between_forms": ["E", "one that isn't listed"], "atoms_that_move_A": [["Si", 2.43]], "Si_at_the_top": {"height_A": 1.28, "neighbours_A": {"Si": [2.43, 2.63, 2.88, 2.95], "Ti": [2.5, 2.51, 3.0, 3.01]}, "next_atom_beyond_those_A": 3.3, "Voronoi_volume_A3": 17.7, "Bader_charge_e": -0.51}, "top_over_the_lowest_form_eV": {"r²SCAN": 1.21}}, {"hop": 3, "between_forms": ["one that isn't listed", "one that isn't listed"], "atoms_that_move_A": [["Si", 2.48]], "Si_at_the_top": {"height_A": 1.66, "neighbours_A": {"Si": [2.31, 2.44, 2.85], "Ti": [2.49, 2.55, 2.56, 2.73]}, "next_atom_beyond_those_A": 3.18, "Voronoi_volume_A3": 16.5, "Bader_charge_e": -0.72}, "top_over_the_lowest_form_eV": {"r²SCAN": 1.24}}, {"hop": 4, "between_forms": ["F", "H"], "atoms_that_move_A": [["Si", 2.45]], "Si_at_the_top": {"height_A": 1.67, "neighbours_A": {"Si": [2.31, 2.43, 2.83], "Ti": [2.5, 2.54, 2.57, 2.74]}, "next_atom_beyond_those_A": 3.17, "Voronoi_volume_A3": 16.5, "Bader_charge_e": -0.72}, "top_over_its_two_ends_eV": {"r²SCAN": [0.64, 0.25]}, "top_over_the_lowest_form_eV": {"r²SCAN": 1.29}}, {"hop": 5, "between_forms": ["C", "D"], "atoms_that_move_A": [["Ag", 3.1]], "Ag_at_the_top": {"height_A": 0.78, "neighbours_A": {"Si": [2.35, 2.38, 2.87], "Ti": [2.57, 2.63, 2.77]}, "next_atom_beyond_those_A": 3.12, "Voronoi_volume_A3": 17.2, "Bader_charge_e": -0.68}, "top_over_its_two_ends_eV": {"r²SCAN": [0.73, 0.72]}, "top_over_the_lowest_form_eV": {"r²SCAN": 1.29}}], "lowest_route_along_[100]": {"hops_in_a_repeat": 18, "repeat_A": {"[100]": 4.78, "[01-1]": 0.0}, "highest_hop": 4, "migration_barrier_eV": {"r²SCAN": 1.29, "PBEsol": 1.3, "RPBE": 1.28}}, "lowest_route_along_[01-1]": {"hops_in_a_repeat": 16, "repeat_A": {"[100]": 0.0, "[01-1]": 5.92}, "highest_hop": 5, "migration_barrier_eV": {"r²SCAN": 1.29, "PBEsol": 1.28, "RPBE": 1.26}}}], "result": {"in the perfect crystal": {"migration_barrier_eV": {"r²SCAN": 1.02, "PBEsol": 1.08, "RPBE": 0.99}}, "along [100]": {"migration_barrier_eV": {"r²SCAN": 1.29, "PBEsol": 1.3, "RPBE": 1.28}}, "along [01-1]": {"migration_barrier_eV": {"r²SCAN": 1.29, "PBEsol": 1.28, "RPBE": 1.26}}, "segregation_energy_eV_negative_if_bound": {"r²SCAN": -0.72, "PBEsol": -0.77, "RPBE": -0.74}, "easiest_top_over_the_lowest_state_in_the_perfect_crystal_eV": {"r²SCAN": 0.57, "PBEsol": 0.51, "RPBE": 0.51}, "easiest_direction_less_the_perfect_crystal_eV": {"r²SCAN": 0.27, "PBEsol": 0.2, "RPBE": 0.26}, "agreement": "The methods agree on the sign. In r²SCAN, PBEsol and RPBE the migration barrier is higher along the boundary. They span 0.07 eV, or 26% of the largest.", "with_the_segregation_energy_counted": {"about": "That difference plus the segregation energy is the change in the activation energy of the flux that this defect carries, while it's dilute and in equilibrium with the perfect crystal. A strongly bound one soon fills its sites, and then gains less. Another defect may carry more.", "easiest_direction_less_the_perfect_crystal_eV": {"r²SCAN": -0.45, "PBEsol": -0.57, "RPBE": -0.48}, "agreement": "The methods agree on the sign. In r²SCAN, PBEsol and RPBE that flux has a lower activation energy along the boundary. They span 0.12 eV, or 21% of the largest."}, "log10_rates": {"about": "The common logarithm of (kT/h) exp(−E/kT), per second, with that migration barrier as E. The prefactor is assumed, and entropies and correlation are left out, so it may be off by a few powers of ten. It's for a defect that is already there.", "at_100_C": {"easiest direction": {"r²SCAN": -4.5, "PBEsol": -4.4, "RPBE": -4.1, "spread": 0.4}, "perfect crystal": {"r²SCAN": -0.9, "PBEsol": -1.7, "RPBE": -0.5, "spread": 1.2}}, "at_400_C": {"easiest direction": {"r²SCAN": 3.5, "PBEsol": 3.6, "RPBE": 3.7, "spread": 0.2}, "perfect crystal": {"r²SCAN": 5.5, "PBEsol": 5.1, "RPBE": 5.7, "spread": 0.6}}}}, "structures": {"of": "Ag in place of Si, with one Si vacancy, at the boundary, relaxed in r²SCAN", "cell_A": [[9.5577, 5.9227, 0.0], [-9.5577, 5.9227, 0.0], [0.0, 0.0, 23.9105]], "boundary_at_z_A": 11.96, "symbols": "Ti Ti Ti Ti Ti Ti Ti Ti Si Si Si Si Si Si Si Si Si Si Si Si Si Si Si Si Si Si Si Si Si Si Si Si Si Si Si Si Si Si Si Si Ti Ti Ti Ti Ti Ti Ti Ti Ti Ti Ti Ti Ti Ti Ti Ti Ti Ti Ti Ti Ti Ti Ti Ti Ti Ti Ti Ti Ti Ti Ti Ti Ti Ti Ti Ti Ti Ti Ti Ti Ti Ti Ti Ti Ti Ti Ti Ti Ti Ti Ti Ti Ti Ti Ti Ti Si Si Si Si Si Si Si Si Si Si Si Si Si Si Si Si Si Si Si Si Si Si Si Si Si Si Si Si Si Si Si Si Si Si Si Si Si Si Si Si Si Si Si Si Si Si Si Si Si Si Si Si Si Si Si Si Si Si Si Si Si Si Si Si Si Si Si Si Si Si Si Si Si Si Si Si Si Si Si Si Si Si Si Si Si Si Si Si Si Si Si Si Si Si Ag", "lowest_form_A": [[-4.14, 10.6, 0.0], [-0.64, 7.63, 0.0], [0.64, 4.67, 0.0], [4.14, 1.71, 0.0], [0.64, 10.6, 0.0], [4.14, 7.63, 0.0], [5.42, 10.6, 0.0], [8.92, 7.63, 0.0], [-1.78, 11.53, 1.15], [-3.0, 8.57, 1.15], [-0.6, 9.53, 1.99], [-4.18, 6.57, 1.99], [-0.6, 9.53, 21.92], [-4.18, 6.57, 21.92], [-3.0, 8.57, 22.76], [-1.78, 11.53, 22.76], [3.0, 5.61, 1.15], [1.78, 2.65, 1.15], [4.18, 3.61, 1.99], [0.6, 0.65, 1.99], [4.18, 3.61, 21.92], [0.6, 0.65, 21.92], [1.78, 2.65, 22.76], [3.0, 5.61, 22.76], [3.0, 11.53, 1.15], [1.78, 8.57, 1.15], [4.18, 9.53, 1.99], [0.6, 6.57, 1.99], [4.18, 9.53, 21.92], [0.6, 6.57, 21.92], [1.78, 8.57, 22.76], [3.0, 11.53, 22.76], [7.78, 11.53, 1.15], [6.56, 8.57, 1.15], [8.95, 9.53, 1.99], [5.38, 6.57, 1.99], [8.95, 9.53, 21.92], [5.38, 6.57, 21.92], [6.56, 8.57, 22.76], [7.78, 11.53, 22.76], [-1.78, 7.5, 3.03], [-3.0, 10.46, 3.03], [-0.6, 7.4, 5.98], [-4.18, 10.36, 5.99], [-2.99, 10.28, 8.94], [-1.78, 7.31, 8.96], [-0.61, 6.98, 11.98], [-4.26, 10.19, 11.97], [-2.97, 10.26, 14.91], [-1.78, 7.28, 14.98], [-4.18, 10.36, 17.93], [-0.6, 7.4, 17.93], [-1.78, 7.5, 20.88], [-3.0, 10.46, 20.88], [3.0, 1.58, 3.03], [1.78, 4.54, 3.03], [4.18, 1.48, 5.98], [0.6, 4.44, 5.98], [1.78, 4.34, 8.91], [3.01, 1.39, 8.93], [4.12, 1.23, 11.96], [0.62, 4.2, 11.96], [1.78, 4.33, 15.0], [3.02, 1.39, 14.98], [0.6, 4.43, 17.93], [4.18, 1.47, 17.93], [3.0, 1.57, 20.88], [1.78, 4.53, 20.88], [3.0, 7.5, 3.03], [1.78, 10.46, 3.03], [4.18, 7.41, 5.98], [0.59, 10.36, 5.99], [1.78, 10.26, 8.94], [2.99, 7.32, 8.93], [4.14, 7.15, 11.96], [0.68, 10.16, 11.97], [1.78, 10.26, 14.97], [2.99, 7.31, 14.99], [0.58, 10.36, 17.91], [4.18, 7.4, 17.93], [3.0, 7.5, 20.88], [1.78, 10.45, 20.88], [7.78, 7.5, 3.03], [6.56, 10.46, 3.03], [8.96, 7.41, 5.97], [5.37, 10.37, 5.98], [6.56, 10.26, 8.92], [7.78, 7.32, 8.92], [8.92, 7.16, 11.96], [5.41, 10.12, 11.96], [6.56, 10.26, 14.99], [7.78, 7.32, 14.99], [5.37, 10.36, 17.93], [8.96, 7.39, 17.94], [7.78, 7.49, 20.88], [6.56, 10.46, 20.88], [-4.19, 8.43, 3.98], [-0.59, 11.39, 3.98], [-1.79, 9.44, 5.03], [-2.99, 6.48, 5.03], [-1.79, 11.3, 6.93], [-2.98, 8.32, 6.94], [-4.18, 6.38, 7.99], [-0.61, 9.36, 8.03], [-4.13, 8.25, 10.02], [-0.58, 11.21, 9.92], [-3.01, 6.21, 10.81], [-3.0, 6.21, 13.12], [-4.12, 8.24, 13.89], [-0.6, 11.18, 13.97], [-0.62, 9.35, 15.86], [-4.18, 6.37, 15.93], [-2.98, 8.32, 16.97], [-1.8, 11.28, 16.97], [-2.99, 6.48, 18.89], [-1.79, 9.44, 18.88], [-0.59, 11.38, 19.93], [-4.19, 8.43, 19.93], [0.59, 2.51, 3.98], [4.19, 5.47, 3.98], [2.99, 3.52, 5.03], [1.79, 0.56, 5.03], [2.99, 5.36, 6.93], [1.79, 2.4, 6.93], [0.59, 0.46, 7.98], [4.2, 3.42, 7.99], [0.59, 2.31, 9.96], [4.15, 5.28, 9.94], [2.98, 3.28, 10.8], [1.78, 0.32, 10.8], [1.78, 0.32, 13.12], [2.98, 3.27, 13.11], [0.59, 2.31, 13.95], [4.14, 5.28, 13.97], [4.21, 3.41, 15.92], [0.58, 0.44, 15.92], [1.79, 2.39, 16.98], [3.0, 5.35, 16.98], [1.78, 0.55, 18.88], [2.99, 3.51, 18.89], [4.19, 5.47, 19.93], [0.59, 2.5, 19.93], [0.58, 8.43, 3.98], [4.19, 11.39, 3.98], [2.98, 9.44, 5.03], [1.79, 6.48, 5.03], [2.99, 11.29, 6.94], [1.78, 8.33, 6.94], [0.58, 6.38, 7.98], [4.19, 9.34, 7.98], [0.54, 8.24, 10.0], [4.17, 11.18, 9.96], [3.0, 9.19, 10.81], [1.77, 6.23, 10.8], [1.77, 6.23, 13.13], [3.01, 9.18, 13.11], [0.52, 8.24, 13.91], [4.18, 11.18, 13.95], [4.19, 9.33, 15.94], [0.59, 6.37, 15.94], [1.78, 8.32, 16.97], [2.99, 11.28, 16.97], [1.79, 6.48, 18.88], [2.98, 9.44, 18.88], [4.19, 11.39, 19.93], [0.59, 8.43, 19.92], [5.37, 8.43, 3.98], [8.97, 11.39, 3.98], [7.77, 9.45, 5.02], [6.57, 6.48, 5.02], [7.77, 11.28, 6.93], [6.56, 8.32, 6.93], [5.37, 6.37, 7.98], [8.97, 9.34, 7.97], [5.38, 8.22, 9.96], [8.96, 11.17, 9.94], [7.77, 9.18, 10.8], [6.58, 6.21, 10.8], [6.58, 6.22, 13.1], [7.77, 9.18, 13.11], [5.39, 8.22, 13.95], [8.97, 11.15, 13.99], [8.97, 9.32, 15.95], [5.38, 6.35, 15.93], [6.56, 8.32, 16.98], [7.77, 11.27, 16.99], [6.57, 6.48, 18.89], [7.77, 9.44, 18.89], [8.97, 11.39, 19.93], [5.37, 8.43, 19.93], [-1.83, 9.31, 11.36]], "top_of_the_easiest_route_A": [[-4.14, 10.6, 0.0], [-0.64, 7.63, 0.0], [0.64, 4.67, 0.0], [4.14, 1.71, 0.0], [0.64, 10.6, 0.0], [4.14, 7.63, 0.0], [5.42, 10.6, 0.0], [8.92, 7.63, 0.0], [-1.78, 11.53, 1.15], [-3.0, 8.57, 1.15], [-0.6, 9.53, 1.99], [-4.18, 6.57, 1.99], [-0.6, 9.53, 21.92], [-4.18, 6.57, 21.92], [-3.0, 8.57, 22.76], [-1.78, 11.53, 22.76], [3.0, 5.61, 1.15], [1.78, 2.65, 1.15], [4.18, 3.61, 1.99], [0.6, 0.65, 1.99], [4.18, 3.61, 21.92], [0.6, 0.65, 21.92], [1.78, 2.65, 22.76], [3.0, 5.61, 22.76], [3.0, 11.53, 1.15], [1.78, 8.57, 1.15], [4.18, 9.53, 1.99], [0.6, 6.57, 1.99], [4.18, 9.53, 21.92], [0.6, 6.57, 21.92], [1.78, 8.57, 22.76], [3.0, 11.53, 22.76], [7.78, 11.53, 1.15], [6.56, 8.57, 1.15], [8.95, 9.53, 1.99], [5.38, 6.57, 1.99], [8.95, 9.53, 21.92], [5.38, 6.57, 21.92], [6.56, 8.57, 22.76], [7.78, 11.53, 22.76], [-1.78, 7.5, 3.02], [-3.0, 10.46, 3.03], [-0.59, 7.4, 5.98], [-4.18, 10.37, 5.96], [-2.96, 10.35, 8.88], [-1.74, 7.28, 8.92], [-0.61, 7.14, 11.96], [-4.08, 10.25, 11.97], [-3.04, 10.25, 14.97], [-1.76, 7.28, 14.99], [-4.18, 10.36, 17.95], [-0.6, 7.39, 17.92], [-1.78, 7.5, 20.88], [-3.0, 10.45, 20.88], [3.0, 1.58, 3.03], [1.78, 4.54, 3.03], [4.19, 1.47, 5.98], [0.6, 4.44, 5.97], [1.8, 4.33, 8.96], [2.96, 1.36, 8.9], [4.03, 1.14, 12.08], [0.64, 4.19, 11.96], [1.82, 4.33, 14.95], [2.95, 1.32, 15.04], [0.6, 4.43, 17.95], [4.18, 1.45, 17.94], [3.0, 1.57, 20.89], [1.77, 4.53, 20.88], [3.0, 7.5, 3.02], [1.78, 10.46, 3.02], [4.18, 7.41, 5.96], [0.6, 10.36, 5.97], [1.78, 10.27, 8.92], [3.01, 7.3, 8.93], [4.16, 7.19, 11.95], [0.61, 10.1, 11.97], [1.77, 10.24, 15.0], [3.0, 7.32, 15.0], [0.59, 10.35, 17.94], [4.18, 7.38, 17.95], [3.0, 7.49, 20.89], [1.78, 10.45, 20.89], [7.78, 7.5, 3.02], [6.56, 10.46, 3.02], [8.97, 7.41, 5.96], [5.38, 10.37, 5.97], [6.57, 10.26, 8.91], [7.79, 7.31, 8.91], [8.94, 7.16, 11.96], [5.42, 10.09, 11.98], [6.57, 10.25, 15.0], [7.79, 7.31, 15.0], [5.38, 10.37, 17.93], [8.95, 7.39, 17.94], [7.78, 7.49, 20.89], [6.56, 10.45, 20.89], [-4.19, 8.43, 3.98], [-0.59, 11.39, 3.97], [-1.79, 9.43, 5.03], [-2.98, 6.48, 5.02], [-1.77, 11.3, 6.9], [-3.0, 8.34, 6.97], [-4.18, 6.37, 7.98], [-0.58, 9.35, 7.98], [-0.59, 11.19, 9.96], [-1.81, 9.19, 10.79], [-2.92, 6.13, 10.85], [-3.08, 6.24, 13.14], [-1.84, 9.14, 13.11], [-5.66, 9.07, 13.62], [-0.64, 11.16, 13.96], [-0.6, 9.33, 15.94], [-4.18, 6.39, 15.92], [-3.01, 8.32, 16.93], [-1.81, 11.26, 16.97], [-2.99, 6.48, 18.88], [-1.8, 9.43, 18.88], [-0.59, 11.38, 19.94], [-4.19, 8.42, 19.93], [0.6, 2.51, 3.97], [4.19, 5.47, 3.97], [3.0, 3.52, 5.02], [1.79, 0.56, 5.02], [3.0, 5.36, 6.93], [1.79, 2.41, 6.93], [0.59, 0.45, 7.96], [4.19, 3.44, 7.98], [0.63, 2.29, 9.97], [4.2, 5.25, 9.95], [3.11, 3.27, 10.9], [1.78, 0.3, 10.83], [1.73, 0.27, 13.14], [0.64, 2.31, 13.94], [4.21, 5.42, 13.93], [4.17, 3.35, 16.03], [0.56, 0.43, 15.94], [1.77, 2.4, 16.99], [2.99, 5.34, 16.96], [1.78, 0.55, 18.9], [2.99, 3.51, 18.89], [4.18, 5.46, 19.94], [0.59, 2.5, 19.94], [0.59, 8.43, 3.98], [4.19, 11.39, 3.97], [3.0, 9.44, 5.02], [1.79, 6.48, 5.02], [3.0, 11.28, 6.93], [1.8, 8.32, 6.93], [0.62, 6.36, 7.97], [4.19, 9.33, 7.96], [0.61, 8.23, 9.96], [4.2, 11.22, 9.99], [3.0, 9.2, 10.8], [1.8, 6.23, 10.81], [1.8, 6.2, 13.11], [2.99, 9.19, 13.11], [0.6, 8.21, 13.96], [4.2, 11.17, 14.01], [4.19, 9.32, 15.96], [0.6, 6.34, 15.94], [1.78, 8.31, 16.99], [2.98, 11.26, 17.0], [1.79, 6.47, 18.89], [2.99, 9.43, 18.9], [4.19, 11.38, 19.94], [0.59, 8.42, 19.93], [5.37, 8.43, 3.97], [8.97, 11.4, 3.98], [7.77, 9.44, 5.01], [6.57, 6.49, 5.01], [7.78, 11.28, 6.93], [6.57, 8.33, 6.92], [5.37, 6.4, 7.95], [8.98, 9.34, 7.97], [5.38, 8.25, 9.95], [8.98, 11.17, 9.97], [7.79, 9.18, 10.81], [6.57, 6.28, 10.8], [6.6, 6.27, 13.12], [7.79, 9.18, 13.12], [5.38, 8.23, 13.97], [8.95, 11.18, 13.94], [8.99, 9.33, 15.94], [5.37, 6.36, 15.96], [6.57, 8.32, 16.99], [7.77, 11.27, 16.99], [6.56, 6.48, 18.89], [7.77, 9.44, 18.9], [8.96, 11.39, 19.93], [5.37, 8.42, 19.94], [-4.17, 8.18, 10.02]]}, "run_times": ["search for forms and paths on the learned potential PET-MAD (191 atoms): 1,577 s on 16 vCPUs (Intel Xeon).", "r²SCAN relaxations of forms, paths and saddles in the DFT code, 19 runs (191 atoms): 14 to 300 s each on one H100.", "force constants on the learned potential PET-MAD, from which DFT's optimiser starts, 15 runs (191 atoms): 54 to 315 s each on 8 vCPUs (AMD EPYC, Intel Xeon).", "search for forms and paths on the learned potential PET-MAD, 11 runs (95 to 191 atoms): 2 to 365 s each on 8 vCPUs (AMD EPYC, Intel Xeon).", "r²SCAN single point, with a search for lower electronic states, in the DFT code, 14 runs (191 to 192 atoms): 33 to 50 s each on one H100.", "PBEsol stresses of the perfect crystal, for its lattice, in the DFT code (6 atoms): 76 s on 16 vCPUs (AMD EPYC).", "PBEsol single point, with a search for lower electronic states, in the DFT code, 4 runs (191 atoms): 21 to 27 s each on one H100.", "RPBE stresses of the perfect crystal, for its lattice, in the DFT code (6 atoms): 59 s on 16 vCPUs (AMD EPYC).", "RPBE single point, with a search for lower electronic states, in the DFT code, 4 runs (191 atoms): 22 to 27 s each on one H100.", "PBEsol single point, with a search for lower electronic states, in the DFT code (192 atoms): 19 s on one H200.", "RPBE single point, with a search for lower electronic states, in the DFT code (192 atoms): 24 s on one H200.", "r²SCAN relaxations of forms, paths and saddles in the DFT code, 9 runs (95 atoms): 340 to 570 s each on 8 vCPUs (AMD EPYC 9755).", "r²SCAN single point, with a search for lower electronic states, in the DFT code, 10 runs (95 to 96 atoms): 249 to 637 s each on 8 vCPUs (AMD EPYC, AMD EPYC 9755).", "PBEsol single point, with a search for lower electronic states, in the DFT code, 5 runs (95 to 96 atoms): 115 to 261 s each on 8 vCPUs (AMD EPYC, AMD EPYC 9755).", "RPBE single point, with a search for lower electronic states, in the DFT code, 5 runs (95 to 96 atoms): 99 to 220 s each on 8 vCPUs (AMD EPYC, AMD EPYC 9755)."]}